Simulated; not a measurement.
{"formula": "H14SiC4N2F6", "space_group": "P-1", "property": "relaxed structure and formation energy", "method": {"name": "r²SCAN+rVV10", "program": "dft", "known_error": "On molecular and organic crystals with hydrogen in our tests, none with a Hubbard U, it put 14 formation energies 0.1 eV per atom below their measured enthalpies, and made volumes 5% too small, on average. Its competing phases and elements may have used any of our builds. Put on one zero, their energies agreed within 0.13 meV per atom in nine of ten, but about one magnetic run in fifty ended in another state."}, "notes": ["The hull is built from a list of measured and predicted phases of these elements, in the same method. Most of those were relaxed by a learned potential and then loosely by DFT, which in a few left the potential's cell as it was.", "The formation energy leaves out zero-point energy, which matters with so much hydrogen, and in our tests those of compounds rich in N–H bonds lay 0.06 to 0.19 eV per atom below their measured enthalpies.", "The cohesive energy is relative to free atoms, and not to free molecules.", "An organic compound can lie far above the hull and still keep, since its bonds change only over high barriers.", "A label such as H1 counts that element's sites, in the structure's order.", "The formation energy is relative to N₂ molecules, H₂ molecules, diamond Si, graphite and F₂ molecules.", "Our list of phases has no other structure of this formula, so none was compared.", "In a crystal of molecules, the gap in r²SCAN+rVV10 was typically 35 to 45% narrower than by G₀W₀ in our tests."], "structure": {"cell": {"a": 5.581, "b": 5.689, "c": 7.637, "alpha": 86.73, "beta": 82.79, "gamma": 62.13}, "sites": [["N", "2i", 0.2962, 0.3502, 0.1797], ["H", "2i", 0.1101, 0.3731, 0.1537], ["H", "2i", 0.151, 0.6667, 0.4628], ["H", "2i", 0.2205, 0.4181, 0.6254], ["H", "2i", 0.3029, 0.5266, 0.1542], ["H", "2i", 0.3298, 0.0821, 0.3834], ["H", "2i", 0.4422, 0.2093, 0.0946], ["H", "2i", 0.4447, 0.778, 0.6246], ["Si", "1a", 0, 0, 0], ["C", "2i", 0.1463, 0.4786, 0.4961], ["C", "2i", 0.3457, 0.266, 0.3653], ["F", "2i", 0.1518, 0.7187, 0.8749], ["F", "2i", 0.1781, 0.1285, 0.8715], ["F", "2i", 0.2589, 0.86, 0.1306]], "relaxed_in": "r²SCAN+rVV10", "before_relaxation": {"source": "a measured one from the Crystallography Open Database", "space_group": "P-1", "cell": {"a": 5.796, "b": 5.889, "c": 7.774, "alpha": 87.02, "beta": 82.15, "gamma": 61.87}, "sites": [["N", "2i", 0.2914, 0.3508, 0.1827], ["H", "2i", 0.1305, 0.3792, 0.1675], ["H", "2i", 0.1427, 0.6396, 0.4663], ["H", "2i", 0.1976, 0.4297, 0.6094], ["H", "2i", 0.3054, 0.4939, 0.1603], ["H", "2i", 0.3261, 0.116, 0.3876], ["H", "2i", 0.4109, 0.2252, 0.111], ["H", "2i", 0.4862, 0.7593, 0.6199], ["Si", "1a", 0, 0, 0], ["C", "2i", 0.1407, 0.4783, 0.4953], ["C", "2i", 0.3371, 0.2744, 0.365], ["F", "2i", 0.1419, 0.7309, 0.8746], ["F", "2i", 0.1766, 0.1206, 0.8774], ["F", "2i", 0.2474, 0.8576, 0.1246]]}}, "values": {"formation_energy_eV_per_atom": -1.135, "energy_above_hull_meV_per_atom": 48, "cohesive_energy_eV_per_atom": 4.22, "band_gap_eV": 7.97, "gap_is_direct": true, "least_direct_gap_eV": 7.97, "density_g_per_cm3": 1.81, "volume_Å3_per_atom": 7.87, "magnetic_order": "none", "dimensions_of_bonding": 0, "is_polar": false, "nearest_neighbours_Å": {"N–H": 1.02, "H–C": 1.09, "Si–F": 1.68}, "neighbours": {"N": "3 H (1 at 1.02 and 2 at 1.03 Å) and 1 C at 1.49 Å", "H1 and H4": "1 N at 1.03 Å, facing 1 F at 1.80 to 1.81 Å (N–H···F 158 to 170°)", "H2, H3, H5 and H7": "1 C at 1.09 to 1.10 Å", "H6": "1 N at 1.02 Å, facing 1 F at 2.13 Å (N–H···F 133°)", "Si": "6 F (2 at 1.68, 2 at 1.70 and 2 at 1.71 Å) [SiF₆ octahedron]", "C1": "2 H at 1.09 and 1.10 Å (107° apart) and 2 C at 1.52 and 1.53 Å (C–C–C 114°)", "C2": "2 H at 1.09 Å (109° apart), 1 N at 1.49 Å and 1 C at 1.52 Å (N–C–C 112°)", "F1, F2 and F3": "1 Si at 1.68 to 1.71 Å"}, "lowest_mixture_of_other_formulas": [{"formula": "(NH4)2SiF6", "space_group": "P6_3mc", "share_of_atoms": 0.63, "formation_energy_eV_per_atom": -1.766, "structure_is_from": "the Materials Project"}, {"formula": "CH4", "space_group": "I-43m", "share_of_atoms": 0.278, "formation_energy_eV_per_atom": -0.258, "structure_is_from": "the Materials Project"}, {"formula": "C", "share_of_atoms": 0.093}], "energy_above_that_mixture_meV_per_atom": 48}, "measured": ["Measured at an unlisted temperature: a = 5.796 Å, b = 5.889 Å, c = 7.774 Å, α = 87.02°, β = 82.15° and γ = 61.87° (Ouasri et al., Acta Crystallographica E, 2014; COD 2239081). The relaxed volume is 8.2% smaller. In the measured cell, the relaxed fractional coordinates put every atom but H within 0.10 Å of its measured place, and every H within 0.22 Å. A measured place of H is often rough, above all where it was found with X-rays, which hardly see H and put it too near the atom that it is bonded to.", "Measured: volume 8.58 Å³/atom (296 K, diffraction)."], "notes_on_the_results": {"notes": ["DFT reaches this structure both by itself and after a learned potential has taken the relaxation's first steps. No distortion of lower symmetry was looked for, except any that an order of spins or orbitals brings, so the crystal may be unstable against one.", "Its volume ends 8% smaller than in the measured structure from which it began. The calculation leaves out thermal and zero-point expansion.", "The strongest bonds, judged by their lengths, form separate C₄H₁₄N₂ and SiF₆ groups, and the shortest contact between those is H–F at 1.80 Å. Between atoms other than H it is N–F at 2.79 Å.", "No moments survive from a start with parallel spins.", "The band gap is direct, at Γ."]}, "run_times": {"relaxation_and_ground_state": ["The learned potential PET-MAD, first guess at the structure, which DFT may not use (27 atoms): 15 s on 4 vCPUs (AMD EPYC).", "r²SCAN+rVV10 single point, 2 runs (27 atoms, 48 k-points, spin-polarised): 8 s each on 16 vCPUs (AMD EPYC).", "r²SCAN+rVV10 relaxation, 4 runs (27 atoms): from 9 s (32 k-points, 7 steps) to 17 s (196 k-points, 2 steps) on 16 vCPUs (AMD EPYC), summing to 55 s.", "r²SCAN+rVV10 single point with band energies, 2 runs (27 atoms, 48 k-points): 6 s (bands at 22 k-points) and 7 s (bands at 175 k-points) on 16 vCPUs (AMD EPYC).", "Together these used 23 vCPU-minutes."]}}